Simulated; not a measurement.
{"formula": "FeVO4·H2O", "space_group": "P-1", "property": "dielectric response", "method": {"name": "r²SCAN+U (U = 2.5 eV on Fe and 1 eV on V) finite displacements for the vibrations and the Born charges, by forces and Berry phases, and HSE06 perturbation theory for the electronic permittivity, at 0 K, in its magnetic order", "program": "dft", "known_error": "In our tests of this method on magnetic insulators in which HSE06 gave a value, most of them with a U, the electronic permittivity was typically 5% from the measured one (12 crystals, whose mean errors reached 10%), and the static one typically 7% (15, many measured at room temperature, whose mean errors reached 21%), but no tested crystal was molecular or hydrogen-bonded."}, "notes": ["Perturbation theory here doesn't take r²SCAN with spin, so the electronic permittivity is HSE06's, on the same structure.", "Harmonic stretches of bonds to H lie several per cent above the real ones.", "Any group that turns in the real crystal, and would add to the static permittivity, is held here in one orientation.", "The indices and the reflectance, at normal incidence, hold well below the gap and above the vibrations, and the polarisability is by Clausius and Mossotti's relation. A single permittivity is a mean over directions, and the single index and the reflectance follow from the mean electronic permittivity. The principal indices are listed lowest first, and the birefringence is their spread.", "Tensors have x along a and y in the plane of a and b, and a Born tensor is that of the atom at its site's listed position, with a row for each direction of the field. An element's sites are numbered in the structure's order.", "The listed frequencies are harmonic, at Γ and transverse, with each degenerate set given once. Stability away from Γ wasn't calculated.", "The remaining notes are on the crystal's structure and ground state.", "In our tests on oxides, the gap in r²SCAN with a U missed measured ones by 0.5 eV on average, and was about as often too wide as too narrow.", "r²SCAN+U can choose the wrong magnetic order, or give one to a crystal that really has none."], "values": {"static_permittivity": 11.9, "electronic_permittivity": 4.06, "ionic_permittivity": 7.89, "refractive_index": 2.01, "principal_refractive_indices": [1.968, 2.012, 2.061], "birefringence": 0.093, "reflectance_below_the_gap": 0.113, "electronic_polarisability_Å3_per_formula_unit": 11.5, "static_permittivity_tensor": [[11.2, 1.2, 0.6], [1.2, 11.3, -0.9], [0.6, -0.9, 13.3]], "electronic_permittivity_tensor": [[4.05, 0.18, -0.02], [0.18, 4.06, -0.06], [-0.02, -0.06, 4.07]], "born_charges_e": [{"site": "Fe", "mean": 4.56, "tensor": [[4.52, 0.67, 0.23], [0.08, 4.36, -0.01], [-0.52, 0.06, 4.81]]}, {"site": "V", "mean": 4.35, "tensor": [[4.43, -0.16, -0.28], [0.31, 4.24, -0.26], [0.36, -0.36, 4.39]]}, {"site": "O1", "mean": -1.98, "tensor": [[-0.77, -0.09, -0.12], [-0.07, -0.73, -0.09], [-0.24, -0.22, -4.44]]}, {"site": "O2", "mean": -2.59, "tensor": [[-1.19, -0.84, 0.24], [-0.82, -3.89, 0.95], [0.39, 1.03, -2.69]]}, {"site": "O3", "mean": -2.14, "tensor": [[-2.95, 1.62, 0.44], [1.37, -2.4, -0.48], [0.29, -0.37, -1.08]]}, {"site": "O4", "mean": -1.22, "tensor": [[-1.36, 0.26, -0.01], [0.06, -1.49, 0.02], [0, -0.03, -0.81]]}, {"site": "O5", "mean": -2.18, "tensor": [[-3.72, -1.39, -0.47], [-1.18, -1.83, -0.14], [-0.43, -0.1, -0.97]]}, {"site": "H1", "mean": 0.6, "tensor": [[0.45, -0.41, 0.01], [-0.12, 0.9, 0.06], [0.08, -0.03, 0.46]]}, {"site": "H2", "mean": 0.6, "tensor": [[0.6, 0.34, -0.05], [0.36, 0.84, -0.06], [0.07, 0.02, 0.35]]}], "infrared_active_frequencies_cm-1": [133, 178, 200, 217, 232, 246, 284, 306, 317, 327, 347, 382, 406, 461, 466, 539, 661, 760, 779, 878, 932, 1619, 3456, 3562], "permittivity_that_each_adds": [0.05, 0.71, 0.47, 0.22, 0.45, 1.03, 0.99, 0.37, 0.26, 0.35, 0.22, 0.08, 0.28, 0.26, 0.37, 0.1, 0.75, 0.38, 0.18, 0.11, 0.22, 0.02, 0.01, 0.02], "other_optical_frequencies_cm-1": [100, 111, 117, 150, 160, 173, 188, 243, 263, 304, 331, 346, 351, 376, 391, 397, 416, 476, 622, 720, 750, 794, 826, 926, 1619, 3453, 3563], "highest_polar_longitudinal_frequency_cm-1": 3585}, "structure": {"cell": {"a": 5.478, "b": 5.654, "c": 6.654, "alpha": 100.65, "beta": 95.08, "gamma": 107.22}, "sites": [["Fe", "2i", 0.1354, 0.2206, 0.2006], ["V", "2i", 0.2407, 0.3772, 0.7454], ["O", "2i", 0.1192, 0.2631, 0.4956], ["O", "2i", 0.1237, 0.1365, 0.8811], ["O", "2i", 0.1456, 0.6334, 0.8353], ["O", "2i", 0.4095, 0.0344, 0.237], ["O", "2i", 0.4276, 0.5294, 0.2221], ["H", "2i", 0.3709, 0.8507, 0.2063], ["H", "2i", 0.4206, 0.8892, 0.8003]], "relaxed_in": "r²SCAN+U (U = 2.5 eV on Fe and 1 eV on V)", "starting_structure": "a measured one from the Crystallography Open Database"}, "ground_state": {"method": "r²SCAN+U", "program": "dft", "energy_above_hull_meV_per_atom": 0, "magnetic_order": "antiferromagnetic"}, "notes_on_the_results": {"notes": ["Of the 7.89 that the ions add to the mean permittivity, 1.03 comes from the vibration at 246 cm⁻¹ (kinetic energy 47% O and 36% Fe), 0.99 from that at 284 cm⁻¹ (65% O and 26% Fe) and 0.75 from that at 661 cm⁻¹ (53% O, 29% V and 18% H). The lowest vibration that adds 0.1 or more is at 178 cm⁻¹ (73% O and 18% Fe), and adds 0.71. The polar vibrations' mean frequency, weighted by what each adds and taken over inverse squares, is 285 cm⁻¹.", "The lowest optical vibration's kinetic energy is 69% O and 25% Fe, and the highest one's 93% H.", "The structure's symmetry forbids piezoelectricity.", "For comparison, the crystal was relaxed again and calculated wholly in PBEsol, with a U of 3.5 eV on Fe and 2.4 eV on V. Its volume there is 0.4% smaller. Its gap on the k-mesh is then 2.11 eV. That gives a mean electronic permittivity of 4.95 and a static one of 13.8, with the lowest vibration at 96 cm⁻¹. That relaxation, and any run in PBEsol with phonons or Berry phases, count in this record's times, but not in its values."]}, "run_times": {"this_property": ["r²SCAN+U finite-difference Γ-point phonons with their ground state (36 atoms, 40 k-points, spin-polarised): 26 min on 16 vCPUs (Intel Xeon).", "r²SCAN+U single point with Berry-phase polarisation, 55 runs (36 atoms, 75 k-points, spin-polarised): 25 s to 1.9 min each on 16 vCPUs, summing to 63 min.", "HSE06 single point (36 atoms, 18 k-points, spin-polarised): 80 s on 16 vCPUs (Intel Xeon).", "HSE06 DFPT permittivity and Born charges with their ground state (36 atoms, 18 k-points, further k-points of its own for the field's response, spin-polarised): 17 min on 32 vCPUs (Intel Xeon).", "PBEsol+U single point, 2 runs (36 atoms, spin-polarised): 10 s (32 k-points) and 30 s (120 k-points) on 16 vCPUs (AMD EPYC).", "PBEsol+U relaxation (36 atoms, 32 k-points, spin-polarised, 7 steps): 31 s on 16 vCPUs (AMD EPYC).", "PBEsol+U single point with band energies, 2 runs (36 atoms, 120 k-points, spin-polarised): 37 s (bands at 53 k-points) and 43 s (bands at 108 k-points) on 16 vCPUs (AMD EPYC).", "PBEsol+U DFPT Γ-point phonons, permittivity and Born charges with their ground state (36 atoms, 40 k-points, further k-points of its own for the field's response, spin-polarised): 5.2 min on 16 vCPUs (Intel Xeon).", "Together these used 35 vCPU-hours."]}}